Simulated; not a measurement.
{"formula": "Cu(IO3)2·2H2O", "space_group": "P2_1/c", "property": "phonon spectrum", "method": {"name": "harmonic phonons by finite displacements in r²SCAN+rVV10", "program": "The DFT code for the forces and phonopy 4.13 for the interpolation, with our own scripts for the force constants and sums", "known_error": "In our tests of r²SCAN on magnetic insulators, mostly with a U, the highest optical frequency at Γ, without any longitudinal shift, was typically 1% from the measured one and at worst 35% (17 crystals), and the entropy, which lacks the spins' part, up to 22% too low (4)."}, "notes": ["The force constants are from frozen waves at 8 distinct wavevectors, on a superlattice that is at least 9 Å across.", "The LO–TO splitting is from Born charges and ε∞ found by perturbation theory with PBEsol+U, on the crystal as relaxed in PBEsol+U, with a U of 7 eV on Cu, so the longitudinal modes and the highest frequency are less sure than the rest.", "The optical frequencies at Γ are without the shift of the longitudinal modes.", "The sums over the modes are given whether or not the crystal survives to each temperature, and leave out anharmonicity, thermal expansion and the spins' part.", "An instability between the calculated wavevectors could be missed, as could a weak one to a uniform strain.", "The Debye temperature is that of a Debye spectrum with the same mean frequency, and can lie far from the usual one, which rests on the sound waves.", "The dispersion's lines are in the reciprocal axes of the conventional cell, and run from Γ up to the wave that doubles the primitive cell. A point with * is interpolated, which is least sure for the lowest branches, and can make a real mode imaginary. At ζ = 0 the longitudinal modes have their shift for that direction. On a superlattice under 10 Å across, a low mode with * can be off by half or more, as one was in our test of HfVGe.", "Wavevectors q are in the reciprocal axes of the conventional cell.", "The values leave out spin–orbit coupling.", "The remaining notes are on the crystal's structure and ground state.", "Without a U, the gap in r²SCAN+rVV10 of a compound with moments on an open d shell can be several times too narrow.", "r²SCAN+rVV10 can choose the wrong magnetic order, or give one to a crystal that really has none."], "caution": "Some of these results are doubtful; see the notes after them.", "structure": {"cell": {"a": 6.658, "b": 4.66, "c": 11.198, "beta": 103.77}, "sites": [["Cu", "2a", 0, 0, 0], ["H", "4e", 0.1818, 0.0803, 0.428], ["H", "4e", 0.3432, 0.2344, 0.54], ["I", "4e", 0.2612, 0.6243, 0.2666], ["O", "4e", 0.0704, 0.6945, 0.8348], ["O", "4e", 0.2113, 0.7131, 0.6148], ["O", "4e", 0.2245, 0.2317, 0.9676], ["O", "4e", 0.4781, 0.6511, 0.8408]], "relaxed_in": "r²SCAN+rVV10", "starting_structure": "a measured one from the Crystallography Open Database"}, "values": {"has_imaginary_modes": false, "highest_frequency_cm-1": 3249, "optical_frequencies_at_gamma_cm-1": [58, 67, 91, 94, 103, 107, 108, 110, 114, 123, 125, 126, 137, 138, 141, 143, 150, 153, 178, 180, 190, 202, 208, 211, 214, 234, 247, 248, 252, 257, 265, 268, 274, 291, 299, 327, 336, 341, 342, 350, 354, 362, 365, 377, 378, 396, 400, 432, 438, 498, 498, 669, 672, 679, 691, 722, 727, 741, 746, 747, 758, 766, 787, 794, 794, 799, 824, 900, 908, 927, 928, 951, 951, 951, 953, 1608, 1611, 1616, 1616, 3013, 3017, 3019, 3056, 3183, 3188, 3188, 3206], "highest_longitudinal_frequency_at_gamma_cm-1": 3249, "frequencies_at_zone_boundary_cm-1": {"q = (0, 0, 1/2)": [38, 38, 42, 42, 67, 67, 100, 100, 106, 106, 112, 112, 119, 119, 135, 135, 142, 142, 154, 154, 171, 171, 182, 182, 201, 201, 227, 227, 237, 237, 250, 250, 252, 252, 283, 283, 294, 294, 333, 333, 347, 347, 357, 357, 363, 363, 378, 378, 398, 398, 435, 435, 498, 498, 669, 669, 687, 687, 729, 729, 746, 746, 759, 759, 792, 792, 794, 794, 825, 825, 908, 908, 927, 927, 951, 951, 953, 953, 1610, 1610, 1616, 1616, 3015, 3015, 3063, 3063, 3188, 3188, 3208, 3208], "q = (1/2, 0, 0)": [49, 50, 63, 66, 73, 80, 84, 92, 101, 101, 104, 107, 108, 113, 129, 132, 140, 149, 150, 157, 174, 174, 183, 186, 191, 198, 214, 221, 228, 245, 246, 259, 269, 272, 280, 286, 293, 304, 331, 336, 339, 340, 347, 350, 359, 365, 367, 369, 408, 411, 438, 442, 497, 499, 680, 685, 706, 722, 736, 738, 739, 740, 753, 759, 777, 788, 797, 800, 805, 807, 907, 910, 932, 933, 942, 942, 961, 961, 1607, 1608, 1617, 1618, 3005, 3011, 3038, 3080, 3183, 3188, 3189, 3190], "q = (1/2, 1/2, 1/2)": [60, 60, 73, 73, 80, 80, 96, 96, 99, 99, 105, 105, 122, 122, 124, 124, 152, 152, 162, 162, 171, 171, 180, 180, 201, 201, 214, 214, 237, 237, 253, 253, 261, 261, 280, 280, 301, 301, 325, 325, 343, 343, 344, 344, 369, 369, 388, 388, 402, 402, 427, 427, 501, 501, 682, 682, 683, 683, 729, 729, 737, 737, 755, 755, 759, 759, 795, 795, 802, 802, 903, 903, 930, 930, 942, 942, 958, 958, 1612, 1612, 1623, 1623, 3016, 3016, 3023, 3023, 3197, 3197, 3208, 3208], "q = (1/2, 1/2, 0)": [63, 63, 70, 70, 72, 72, 89, 89, 104, 104, 108, 108, 114, 114, 137, 137, 148, 148, 160, 160, 171, 171, 190, 190, 200, 200, 225, 225, 228, 228, 250, 250, 252, 252, 279, 279, 305, 305, 326, 326, 342, 342, 348, 348, 369, 369, 386, 386, 402, 402, 427, 427, 501, 501, 680, 680, 685, 685, 727, 727, 744, 744, 748, 748, 759, 759, 795, 795, 803, 803, 903, 903, 931, 931, 942, 942, 958, 958, 1612, 1612, 1622, 1622, 3016, 3016, 3024, 3024, 3196, 3196, 3210, 3210], "q = (1/2, 0, 1/2)": [64, 64, 67, 67, 69, 69, 82, 82, 95, 95, 106, 106, 117, 117, 133, 133, 141, 141, 156, 156, 182, 182, 184, 184, 189, 189, 219, 219, 223, 223, 269, 269, 271, 271, 276, 276, 294, 294, 334, 334, 339, 339, 349, 349, 361, 361, 373, 373, 406, 406, 442, 442, 498, 498, 682, 682, 721, 721, 731, 731, 739, 739, 756, 756, 779, 779, 800, 800, 805, 805, 908, 908, 935, 935, 940, 940, 961, 961, 1608, 1608, 1618, 1618, 3008, 3008, 3052, 3052, 3186, 3186, 3190, 3190], "q = (0, 1/2, 0)": [70, 70, 74, 74, 81, 81, 89, 89, 100, 100, 105, 105, 113, 113, 119, 119, 153, 153, 160, 160, 179, 179, 183, 183, 192, 192, 221, 221, 231, 231, 244, 244, 269, 269, 279, 279, 280, 280, 324, 324, 342, 342, 358, 358, 383, 383, 384, 384, 398, 398, 440, 440, 496, 496, 691, 691, 692, 692, 729, 729, 739, 739, 744, 744, 761, 761, 793, 793, 803, 803, 909, 909, 922, 922, 944, 944, 957, 957, 1616, 1616, 1618, 1618, 3013, 3013, 3026, 3026, 3191, 3191, 3215, 3215], "q = (0, 1/2, 1/2)": [76, 76, 77, 77, 79, 79, 88, 88, 89, 89, 111, 111, 116, 116, 123, 123, 140, 140, 160, 160, 185, 185, 186, 186, 197, 197, 218, 218, 227, 227, 241, 241, 264, 264, 273, 273, 293, 293, 327, 327, 340, 340, 357, 357, 379, 379, 387, 387, 401, 401, 440, 440, 496, 496, 691, 691, 693, 693, 727, 727, 743, 743, 745, 745, 757, 757, 797, 797, 801, 801, 909, 909, 922, 922, 944, 944, 957, 957, 1616, 1616, 1618, 1618, 3015, 3015, 3023, 3023, 3191, 3191, 3215, 3215]}, "dispersion_cm-1": {"(ζ, 0, 0)": {"ζ = 0": [0, 0, 0, 58, 67, 91, 94, 103, 107, 107, 110, 114, 123, 125, 126, 137, 138, 143, 145, 150, 153, 178, 180, 190, 202, 211, 214, 222, 234, 247, 248, 253, 257, 265, 271, 274, 291, 304, 327, 337, 342, 342, 350, 354, 362, 365, 377, 378, 400, 413, 432, 438, 498, 501, 669, 679, 691, 705, 722, 741, 746, 747, 749, 766, 787, 794, 794, 799, 805, 824, 908, 911, 927, 928, 951, 951, 951, 953, 1609, 1611, 1616, 1616, 3013, 3017, 3056, 3078, 3184, 3188, 3188, 3206], "ζ = 1/4*": [27, 29, 50, 69, 72, 76, 91, 91, 99, 99, 108, 109, 124, 125, 129, 132, 145, 146, 150, 154, 156, 175, 177, 193, 201, 206, 220, 223, 229, 234, 252, 256, 259, 266, 280, 286, 291, 299, 333, 336, 339, 341, 349, 349, 364, 368, 371, 373, 402, 411, 436, 441, 498, 500, 677, 680, 705, 709, 722, 740, 741, 744, 756, 763, 781, 791, 797, 798, 807, 814, 908, 911, 929, 932, 943, 945, 958, 958, 1609, 1609, 1617, 1617, 3011, 3012, 3046, 3079, 3184, 3187, 3188, 3198], "ζ = 1/2": [49, 50, 63, 66, 73, 80, 84, 92, 101, 101, 104, 107, 108, 113, 129, 132, 140, 149, 150, 157, 174, 174, 183, 186, 191, 198, 214, 221, 228, 245, 246, 259, 269, 272, 280, 286, 293, 304, 331, 336, 339, 340, 347, 350, 359, 365, 367, 369, 408, 411, 438, 442, 497, 499, 680, 685, 706, 722, 736, 738, 739, 740, 753, 759, 777, 788, 797, 800, 805, 807, 907, 910, 932, 933, 942, 942, 961, 961, 1607, 1608, 1617, 1618, 3005, 3011, 3038, 3080, 3183, 3188, 3189, 3190]}, "(0, ζ, 0)": {"ζ = 0": [0, 0, 0, 58, 67, 91, 94, 103, 107, 110, 114, 114, 123, 125, 126, 138, 139, 141, 143, 150, 153, 180, 181, 190, 208, 209, 211, 214, 234, 247, 251, 252, 257, 268, 270, 274, 295, 299, 327, 341, 342, 350, 354, 362, 365, 377, 378, 379, 396, 401, 432, 438, 497, 498, 669, 672, 679, 710, 723, 727, 741, 746, 747, 758, 767, 787, 794, 799, 814, 824, 900, 909, 927, 928, 951, 951, 951, 953, 1608, 1612, 1616, 1616, 3013, 3017, 3019, 3067, 3183, 3188, 3188, 3249], "ζ = 1/4*": [37, 49, 51, 63, 69, 87, 88, 100, 104, 106, 112, 113, 117, 119, 121, 126, 143, 148, 157, 157, 158, 176, 184, 191, 200, 202, 215, 216, 235, 240, 246, 249, 263, 267, 272, 275, 290, 291, 325, 334, 341, 347, 354, 363, 372, 380, 382, 383, 397, 399, 436, 439, 497, 497, 676, 678, 687, 707, 722, 729, 737, 744, 748, 752, 762, 781, 793, 796, 808, 809, 904, 909, 925, 926, 947, 948, 955, 955, 1612, 1614, 1617, 1617, 3012, 3014, 3022, 3046, 3186, 3191, 3199, 3235], "ζ = 1/2": [70, 70, 74, 74, 81, 81, 89, 89, 100, 100, 105, 105, 113, 113, 119, 119, 153, 153, 160, 160, 179, 179, 183, 183, 192, 192, 221, 221, 231, 231, 244, 244, 269, 269, 279, 279, 280, 280, 324, 324, 342, 342, 358, 358, 383, 383, 384, 384, 398, 398, 440, 440, 496, 496, 691, 691, 692, 692, 729, 729, 739, 739, 744, 744, 761, 761, 793, 793, 803, 803, 909, 909, 922, 922, 944, 944, 957, 957, 1616, 1616, 1618, 1618, 3013, 3013, 3026, 3026, 3191, 3191, 3215, 3215]}, "(0, 0, ζ)": {"ζ = 0": [0, 0, 0, 58, 67, 91, 94, 103, 107, 107, 110, 117, 123, 125, 126, 137, 138, 143, 150, 153, 163, 178, 185, 190, 202, 208, 211, 214, 234, 247, 248, 253, 257, 265, 269, 274, 291, 307, 327, 337, 342, 350, 354, 362, 363, 365, 377, 378, 396, 400, 432, 438, 498, 499, 669, 673, 679, 691, 722, 741, 746, 746, 747, 766, 787, 794, 794, 794, 824, 827, 908, 908, 927, 928, 951, 951, 951, 956, 1610, 1611, 1616, 1616, 3013, 3017, 3056, 3078, 3188, 3188, 3206, 3216], "ζ = 1/4*": [20, 22, 32, 52, 61, 91, 96, 98, 104, 108, 112, 115, 119, 123, 130, 135, 139, 145, 151, 152, 168, 174, 182, 188, 201, 203, 218, 222, 234, 245, 248, 252, 252, 259, 274, 280, 292, 303, 329, 336, 344, 349, 355, 362, 362, 363, 378, 378, 396, 399, 433, 437, 498, 499, 669, 671, 682, 690, 724, 736, 746, 746, 752, 764, 789, 794, 794, 795, 824, 826, 908, 908, 927, 928, 951, 951, 951, 955, 1610, 1611, 1616, 1616, 3013, 3017, 3057, 3073, 3188, 3188, 3206, 3213], "ζ = 1/2": [38, 38, 42, 42, 67, 67, 100, 100, 106, 106, 112, 112, 119, 119, 135, 135, 142, 142, 154, 154, 171, 171, 182, 182, 201, 201, 227, 227, 237, 237, 250, 250, 252, 252, 283, 283, 294, 294, 333, 333, 347, 347, 357, 357, 363, 363, 378, 378, 398, 398, 435, 435, 498, 498, 669, 669, 687, 687, 729, 729, 746, 746, 759, 759, 792, 792, 794, 794, 825, 825, 908, 908, 927, 927, 951, 951, 953, 953, 1610, 1610, 1616, 1616, 3015, 3015, 3063, 3063, 3188, 3188, 3208, 3208]}}, "density_of_states": {"bin_width_cm-1": 200, "percent_of_modes": [28, 26, 6, 15, 11, 0, 0, 0, 4, 0, 0, 0, 0, 0, 0, 7, 2]}, "mean_frequency_cm-1": 703, "mean_frequency_by_element_cm-1": {"Cu": 197, "H": 1652, "I": 197, "O": 418}, "debye_temperature_of_the_mean_frequency_K": 1349, "widest_gap_cm-1": 1380, "branch_groups": [{"branches": 38, "range_cm-1": [0, 308], "kinetic_energy_percent": {"O": 59, "I": 26, "Cu": 13}}, {"branches": 10, "range_cm-1": [323, 388], "kinetic_energy_percent": {"O": 89}}, {"branches": 2, "range_cm-1": [396, 414], "kinetic_energy_percent": {"O": 76, "Cu": 17}}, {"branches": 2, "range_cm-1": [427, 443], "kinetic_energy_percent": {"O": 90}}, {"branches": 2, "range_cm-1": [496, 504], "kinetic_energy_percent": {"O": 69, "Cu": 24}}, {"branches": 16, "range_cm-1": [669, 837], "kinetic_energy_percent": {"O": 68, "H": 24}}, {"branches": 8, "range_cm-1": [900, 961], "kinetic_energy_percent": {"H": 93}}, {"branches": 4, "range_cm-1": [1607, 1623], "kinetic_energy_percent": {"H": 94}}, {"branches": 4, "range_cm-1": [3003, 3107], "kinetic_energy_percent": {"H": 93}}, {"branches": 4, "range_cm-1": [3183, 3249], "kinetic_energy_percent": {"H": 94}}], "zero_point_energy_meV_per_atom": 130.7, "vibrational_free_energy_meV_per_atom": {"50 K": 130, "100 K": 129, "200 K": 120, "298 K": 105, "600 K": 29, "1000 K": -119}, "vibrational_entropy_J_per_K_mol_atoms": {"50 K": 1.7, "100 K": 5.2, "200 K": 12.0, "298 K": 17.5, "600 K": 30.0, "1000 K": 40.7}, "isochoric_heat_capacity_J_per_K_mol_atoms": {"50 K": 3.2, "100 K": 7.3, "200 K": 12.4, "298 K": 15.4, "600 K": 19.8, "1000 K": 22.0}, "isochoric_specific_heat_at_298_K_J_per_g_K": 0.515, "mean_on_site_force_constant_N_per_m": {"Cu": 220, "H": 226, "I": 602, "O": 296}, "rms_displacement_along_one_axis_at_298_K_Å": {"Cu": 0.105, "H": 0.162, "I": 0.094, "O": 0.122}, "rms_displacement_along_one_axis_at_0_K_Å": {"Cu": 0.046, "H": 0.129, "I": 0.036, "O": 0.065}, "rms_displacement_by_axis_at_298_K_Å": {"Cu": {"a": 0.102, "b": 0.11, "c": 0.106}, "H": {"a": 0.164, "b": 0.16, "c": 0.169}, "I": {"a": 0.092, "b": 0.097, "c": 0.094}, "O": {"a": 0.118, "b": 0.131, "c": 0.12}}}, "ground_state": {"method": "r²SCAN+rVV10", "program": "dft", "energy_above_hull_meV_per_atom": 0, "magnetic_order": "antiferromagnetic", "kind_of_order_is_decided_in_this_method": false}, "notes_on_the_results": {"notes": ["The zone's boundary is listed only where a wave doubles the cell. The softest mode there has 61% of its kinetic energy on I, 28% on O and 10% on Cu.", "The displacements are rough, since they rest on long waves that slide layers, chains or molecules past one another.", "The forces are those of its calculated antiferromagnetic order at 0 K.", "The remaining notes are on the crystal's structure and ground state.", "The magnetic order is undecided, since the lowest states are too close to rank with confidence.", "The gap depends on the order: in r²SCAN+rVV10 and on the same k-points, another state, with a net moment of 1.0 μB per formula unit, has a gap that is 0.09 eV narrower."]}, "run_times": {"this_property": ["r²SCAN+rVV10 single point, 215 runs (spin-polarised): from 43 s (30 atoms, 96 k-points) to 2.4 min (60 atoms, 48 k-points) on 16 vCPUs, summing to 4.5 h.", "PBEsol+U single point, 2 runs (30 atoms, 36 k-points, spin-polarised): 9 to 12 s each on 16 vCPUs (AMD EPYC).", "PBEsol+U search for the lowest filling of the orbitals (30 atoms, 8 k-points, spin-polarised, light settings): 26 s on 4 vCPUs (AMD EPYC).", "PBEsol+U relaxation, 2 runs (30 atoms, spin-polarised): 38 s (120 k-points, 2 steps) and 40 s (36 k-points, 10 steps) on 16 vCPUs.", "PBEsol+U single point with band energies, 5 runs (30 atoms, 120 k-points, spin-polarised): from 24 s (bands at 15 k-points) to 47 s (bands at 124 k-points) on 16 vCPUs (AMD EPYC), summing to 2.9 min.", "PBEsol+U DFPT permittivity and Born charges with their ground state (30 atoms, 48 k-points, further k-points of its own for the field's response, spin-polarised): 98 s on 16 vCPUs (AMD EPYC).", "phonopy, phonon spectrum and thermal properties from given force constants (30 atoms): 10 s on 4 vCPUs (AMD EPYC).", "phonopy, phonon density of states from given force constants (30 atoms): 5 s on 4 vCPUs (AMD EPYC).", "phonopy, phonon dispersion from given force constants (30 atoms): 2 s on 4 vCPUs (AMD EPYC).", "Together these used 73 vCPU-hours."]}}